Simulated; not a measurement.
{"formula": "Li3NbO4", "space_group": "Pmn2_1", "property": "Pockels effect", "method": {"name": "r²SCAN perturbation theory for χ⁽²⁾, the Raman tensors, the Born charges and the vibrations at Γ, in a clamped cell at 0 K and at low optical frequency", "program": "The DFT code, with our own scripts for combining those by Veithen, Gonze and Ghosez's formula", "known_error": "In our tests on ten bulk crystals with gaps over 1.5 eV in r²SCAN, a main entry was typically 16% from the measured one and 0.6 to 1.3 times it, but three or four times off against films of AlN and GaN, and other entries were rougher."}, "notes": ["r is in Voigt's notation, with x, y and z along a, b and c. Symmetry gives the entries that aren't listed, and all change sign in the inverted crystal.", "Each largest value is over all polarisations of the light and directions of the field. The field's sense, which isn't given, is the one that makes r positive, and its parts' signs follow that.", "A field E changes the refractive index n by −n³rE/2.", "The remaining notes are on the crystal's structure and ground state.", "In a wide-gap oxide of Ti, V, Nb, Ta, Mo or W, the gap in r²SCAN is typically 0 to 15% below the measured edge of absorption, by our tests."], "values": {"largest_r_pm_per_V": 1.18, "largest_n3r_pm_per_V": 6.72, "largest_n3r_over_the_permittivity_along_the_field_pm_per_V": 0.9, "of_the_largest_r": {"light_polarised": "along c", "field": "along c", "electrons_part_pm_per_V": -0.25, "ions_part_pm_per_V": 1.43, "clamped_permittivity_along_the_field": 7.49, "vibrations_that_give_most": [{"frequency_cm-1": 696, "part_pm_per_V": 1.24, "kinetic_energy": "82% on O and 15% on Nb"}, {"frequency_cm-1": 404, "part_pm_per_V": 0.31, "kinetic_energy": "70% on Li and 30% on O"}]}, "r_pm_per_V": {"r33": 1.18, "r13": 0.65, "r51": 0.49, "r42": 0.41, "r23": 0.23}, "electrons_parts_pm_per_V": {"r33": -0.25, "r13": 0.47, "r51": 0.45, "r42": 0.44, "r23": 0.48}, "ions_parts_pm_per_V": {"r33": 1.43, "r13": 0.17, "r51": 0.04, "r42": -0.03, "r23": -0.25}, "refractive_indices_for_light_polarised": {"along a": 1.748, "along b": 1.724, "along c": 1.785}}, "structure": {"cell": {"a": 6.506, "b": 5.604, "c": 4.895}, "sites": [["Li", "2a", 0, 0.1857, 0], ["Li", "4b", 0.2459, 0.3394, 0.4987], ["Nb", "2a", 0, 0.8365, 0.5058], ["O", "2a", 0, 0.1538, 0.3986], ["O", "2a", 0, 0.8344, 0.8854], ["O", "4b", 0.2355, 0.6757, 0.3977]], "relaxed_in": "r²SCAN", "starting_structure": "a calculated one from the Open Quantum Materials Database"}, "ground_state": {"method": "r²SCAN", "program": "dft", "energy_above_hull_meV_per_atom": 21, "magnetic_order": "none"}, "notes_on_the_results": {"notes": ["The electrons' response keeps r²SCAN's own gap, which is about 5.8 eV on its k-mesh, though a mesh can miss the band edges. The cell is clamped, as above its acoustic resonances, so the part that a piezoelectric strain adds is left out.", "The product n³r is largest for about the same light and field as r.", "The ratio of n³r to the clamped permittivity along the field is largest for about the same light and field as r.", "The remaining notes are on the crystal's structure and ground state.", "The crystal lies 21 meV per atom above another structure of this formula, a measured one (COD 2009724) in space group I-43m."]}, "run_times": {"this_property": ["r²SCAN DFPT Raman tensors and χ⁽²⁾ with their ground state (16 atoms, 36 k-points, further k-points of its own for the field's response): 43 s on 16 vCPUs (AMD EPYC).", "r²SCAN DFPT Γ-point phonons, permittivity and Born charges with their ground state (16 atoms, 48 k-points, further k-points of its own for the field's response): 24 s on 16 vCPUs (AMD EPYC).", "Together these used 18 vCPU-minutes."]}}